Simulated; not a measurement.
{"formula": "CuMnO2", "space_group": "C2/m", "property": "dielectric response", "method": {"name": "r²SCAN+U (U = 1.7 eV on Mn) finite displacements for the vibrations and the Born charges, by forces and Berry phases, and HSE06 perturbation theory for the electronic permittivity, at 0 K, in its magnetic order and averaged over that order's domains", "program": "dft", "known_error": "In our tests of this method on magnetic insulators in which HSE06 gave a value, most of them with a U, the electronic permittivity was typically 5% from the measured one (12 crystals, whose mean errors reached 10%), and the static one typically 7% (15, many measured at room temperature, whose mean errors reached 21%)."}, "notes": ["Perturbation theory here doesn't take r²SCAN with spin, so the electronic permittivity is HSE06's, on the same structure.", "The indices and the reflectance, at normal incidence, hold well below the gap and above the vibrations, and the polarisability is by Clausius and Mossotti's relation. A single permittivity is a mean over directions, and the single index and the reflectance follow from the mean electronic permittivity. The principal indices are listed lowest first, and the birefringence is their spread.", "Tensors have x along a and y in the plane of a and b, and a Born tensor is that of the atom at its site's listed position, with a row for each direction of the field.", "The listed frequencies are harmonic, at Γ and transverse, with each degenerate set given once. Stability away from Γ wasn't calculated.", "The remaining notes are on the crystal's structure and ground state.", "In our tests on oxides, the gap in r²SCAN with a U missed measured ones by 0.5 eV on average, and was about as often too wide as too narrow.", "r²SCAN+U can choose the wrong magnetic order, or give one to a crystal that really has none."], "caution": "Some of these results are doubtful; see the notes after them.", "structure": {"cell": {"a": 5.617, "b": 2.895, "c": 5.87, "beta": 103.99}, "sites": [["Cu", "2a", 0, 0, 0], ["Mn", "2d", 0, 0.5, 0.5], ["O", "4i", 0.0937, 0, 0.3197]], "relaxed_in": "r²SCAN+U (U = 1.7 eV on Mn)", "starting_structure": "a calculated one from the Materials Project"}, "values": {"static_permittivity": 9.54, "electronic_permittivity": 5.8, "ionic_permittivity": 3.74, "refractive_index": 2.41, "principal_refractive_indices": [2.154, 2.387, 2.659], "birefringence": 0.505, "reflectance_below_the_gap": 0.171, "electronic_polarisability_Å3_per_formula_unit": 6.8, "static_permittivity_tensor": [[10.1, 0, 0.19], [0, 12.3, 0], [0.19, 0, 6.27]], "electronic_permittivity_tensor": [[5.21, 0, -0.53], [0, 7.07, 0], [-0.53, 0, 5.13]], "born_charges_e": [{"site": "Cu", "mean": 0.68, "tensor": [[0.45, 0, 0.13], [0, 0.49, 0], [0.02, 0, 1.11]]}, {"site": "Mn", "mean": 3.13, "tensor": [[2.7, 0, 0.11], [0, 4.7, 0], [-0.35, 0, 1.98]]}, {"site": "O", "mean": -1.91, "tensor": [[-1.58, 0, -0.12], [0, -2.6, 0], [0.17, 0, -1.55]]}], "infrared_active_frequencies_cm-1": [128, 144, 275, 423, 509, 681], "permittivity_that_each_adds": [0.13, 0.03, 1.2, 0.38, 1.7, 0.3], "other_optical_frequencies_cm-1": [317, 390, 672], "highest_polar_longitudinal_frequency_cm-1": 737}, "measured": ["Measured: highest zone-centre phonon 688.7 cm⁻¹ (powder, Raman scattering).", "Measured: highest zone-centre phonon 679 cm⁻¹ (powder, Raman scattering at room temperature)."], "ground_state": {"method": "r²SCAN+U", "program": "dft", "energy_above_hull_meV_per_atom": 0, "magnetic_order": "antiferromagnetic"}, "notes_on_the_results": {"notes": ["Of the 3.74 that the ions add to the mean permittivity, 1.70 comes from the vibration at 509 cm⁻¹ (kinetic energy 70% O and 30% Mn), 1.20 from that at 275 cm⁻¹ (44% O, 38% Mn and 18% Cu) and 0.38 from that at 423 cm⁻¹ (38% Mn, 32% Cu and 31% O). The lowest vibration that adds 0.1 or more is at 128 cm⁻¹ (55% Cu and 40% Mn), and adds 0.13. The polar vibrations' mean frequency, weighted by what each adds and taken over inverse squares, is 329 cm⁻¹.", "The lowest optical vibration's kinetic energy is 55% Cu and 40% Mn, and the highest one's 78% O, 11% Cu and 11% Mn.", "Where the gap without exact exchange is narrow or closed, as it is here, HSE06's electronic permittivity can be far off.", "The structure's symmetry forbids piezoelectricity.", "For comparison, the crystal was relaxed again and calculated wholly in PBEsol, with a U of 3.9 eV on Mn. Its volume there is 0.1% smaller. That gives a mean electronic permittivity of 9.68 and a static one of 13.2, with the lowest vibration at 127 cm⁻¹. That relaxation, and any run in PBEsol with phonons or Berry phases, count in this record's times, but not in its values.", "The remaining notes are on the crystal's structure and ground state.", "In its magnetic order, a distortion strains the crystal by up to 0.3%, which is averaged out in the structure that is given."]}, "run_times": {"this_property": ["r²SCAN+U finite-difference Γ-point phonons with their ground state (8 atoms, 240 k-points, spin-polarised): 15 min on 16 vCPUs (Intel Xeon).", "r²SCAN+U single point with Berry-phase polarisation, 13 runs (8 atoms, 588 k-points, spin-polarised): 51 s to 1.9 min each on 16 vCPUs (AMD EPYC), summing to 20 min.", "HSE06 single point (8 atoms, 84 k-points, spin-polarised): 1.9 min on 16 vCPUs (AMD EPYC).", "HSE06 DFPT permittivity and Born charges with their ground state (8 atoms, 84 k-points, spin-polarised): 17 min on 16 vCPUs (AMD EPYC).", "PBEsol+U single point, 4 runs (8 atoms, spin-polarised): from 8 s (60 k-points, light settings) to 17 s (112 k-points) on 4 vCPUs (AMD EPYC), summing to 42 s.", "PBEsol+U single point, 2 runs (8 atoms, spin-polarised): 17 s (420 k-points) and 20 s (480 k-points) on 16 vCPUs (AMD EPYC).", "PBEsol+U search for the lowest filling of the orbitals, 2 runs (8 atoms, 32 k-points, spin-polarised, light settings): 4 to 5 s each on 4 vCPUs (AMD EPYC).", "PBEsol+U relaxation (8 atoms, 216 k-points, spin-polarised, 5 steps): 20 s on 16 vCPUs (AMD EPYC).", "PBEsol+U single point with band energies, 3 runs (8 atoms, 420 k-points, spin-polarised): from 12 s (bands at 83 k-points) to 24 s (bands at 747 k-points) on 16 vCPUs (AMD EPYC), summing to 48 s.", "PBEsol+U DFPT Γ-point phonons, permittivity and Born charges with their ground state (8 atoms, 240 k-points, 480-point k-mesh for the field's response in a reduced basis, 896-point k-mesh for the sum of the electric susceptibility, spin-polarised): 7.3 min on 16 vCPUs (AMD EPYC).", "Together these used 17 vCPU-hours."]}}